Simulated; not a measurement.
{"material": "ZrC on N-terminated diamond(110)", "family": "contacts to diamond", "design": {"semiconductor": "diamond", "face": "(110)", "contact": "ZrC", "termination": "N"}, "name": "ZrC on N-terminated diamond(110)", "semiconductor": "diamond", "semiconductor_face": "(110)", "contact": "ZrC", "contact_structure": "rock salt", "contact_space_group": "Fm-3m", "spin": "none, so any magnetic order is left out", "terminating_element": "N", "segregated_element": null, "method": "Periodic cells of alternating semiconductor and contact, each with two interfaces and its own orientation of the contact, which takes the strain. The learned potential PET-MAD chose each cell's endings and arrangement. Our DFT code then relaxed all but the semiconductor's middle in r²SCAN (PAW, 480 eV). A barrier joins r²SCAN's Fermi level to the bulk's HSE06 band edges through the electrostatic potential in that middle, with spin–orbit coupling in the valence edge. It and the interface energy are means of the cell's two interfaces. The interface energy is against the bulk semiconductor and the strained contact, whose strain energy is the learned potential's, at the chemical potentials given, which are in the middle of any range that is left free, and against the pure element for any added atoms. That with no reservoir has each cell at the potentials that favour it least, of those that the two crystals allow. A relaxation has settled once its forces are under 0.12 eV/Å and the next step promises under 0.03 eV, or once they are under 0.35 eV/Å and two steps have gained under 0.03 eV.", "check_against_measurements": {"summary": "This method failed its comparison with measurements on such contacts. Against published hole barriers of 38 contacts on bare or terminated diamond, it was 0.62 eV off (root mean square), and 0.31 eV too high on average. The difference between two contacts or terminations was 0.66 eV off, which ties with the 0.67 eV of predicting none. Compounds and interface energies are unchecked. That comparison came before terminated faces were made to keep their order, and a rerun of most of those cases was no better. The calculated gap is 5.30 eV, against a measured 5.47 (as quoted by Baumann and Nemanich, Journal of Applied Physics 83, 2072, 1998). So these values are this method's, and aren't known to be a real contact's.", "properties": {}}, "notes": ["every interface is clean and at 0 K; the search lets the outer 3 to 4 Å of each crystal mix, which for a reactive metal can take up most or all of the contact, as that may be only 11 Å thick", "the search is short and can miss the lowest arrangement, and the barriers have no image lowering or band bending", "the k-mesh is shifted to leave out the zone's centre, so states at a band's very edge aren't sampled; a negative barrier means that the Fermi level lies in the band, and its size is rough", "VASP supplied the band edges' small steps from the k-mesh to the true extrema, and the spin–orbit shift", "each face has one terminating atom for each of its outer atoms, and the search favoured arrangements that keep that layer on it under the contact"], "electron_barrier_eV": 2.53, "hole_barrier_eV": 2.77, "hse06_band_gap_eV": 5.3, "interface_energy_J_per_m2": 6.51, "interface_energy_with_no_reservoir_J_per_m2": 6.51, "values_are": "means over the cells", "cells_without_a_result": 0, "barrier_standard_error_eV": 0.62, "barrier_standard_error_is": "from these cells' scatter", "chemical_potentials_against_the_elements_eV": {"C": 0.0, "Zr": -2.13}, "cells": [{"contact_face": "(100)", "contact_strains_percent": [1.4, -4.4], "area_angstrom2": 53.8, "formula": "C209N24Zr30", "electron_barrier_eV": 3.14, "hole_barrier_eV": 2.15, "interface_energy_J_per_m2": 6.95, "k_mesh": [4, 4, 1], "largest_force_eV_per_angstrom": 0.33, "relaxation_settled": true, "thickest_mixed_layer_angstrom": 0.0, "contact_atoms": 59, "contact_atoms_over_3.6_angstrom_from_the_semiconductors": 54, "structure_from_the_learned_potential": {"lattice_angstrom": [[0.0, 7.121, 0.0], [-7.553, 0.0, 0.0], [1.252, -3.554, 36.82]], "species": ["C", "C", "C", "C", "C", "Zr", "Zr", "Zr", "Zr", "Zr", "C", "C", "C", "C", "C", "Zr", "Zr", "Zr", "Zr", "Zr", "N", "N", "N", "N", "N", "N", "N", "N", "N", "N", "N", "N", "C", "C", "C", "C", "C", "C", "C", "C", "C", "C", "C", "C", "C", "C", "C", "C", "C", "C", "C", "C", "C", "C", "C", "C", "C", "C", "C", "C", "C", "C", "C", "C", "C", "C", "C", "C", "C", "C", "C", "C", "C", "C", "C", "C", "C", "C", "C", "C", "C", "C", "C", "C", "C", "C", "C", "C", "C", "C", "C", "C", "C", "C", "C", "C", "C", "C", "C", "C", "C", "C", "C", "C", "C", "C", "C", "C", "C", "C", "C", "C", "C", "C", "C", "C", "C", "C", "C", "C", "C", "C", "C", "C", "C", "C", "C", "C", "C", "C", "C", "C", "C", "C", "C", "C", "C", "C", "C", "C", "C", "C", "C", "C", "C", "C", "C", "C", "C", "C", "C", "C", "C", "C", "C", "C", "C", "C", "C", "C", "C", "C", "C", "C", "C", "C", "C", "C", "C", "C", "C", "C", "C", "C", "C", "C", "C", "C", "C", "C", "C", "C", "C", "C", "C", "C", "C", "C", "C", "C", "C", "C", "C", "C", "C", "C", "C", "C", "C", "C", "C", "C", "C", "C", "C", "C", "C", "C", "C", "C", "C", "C", "N", "N", "N", "N", "N", "N", "N", "N", "N", "N", "N", "N", "Zr", "Zr", "Zr", "Zr", "Zr", "C", "C", "C", "C", "Zr", "Zr", "Zr", "Zr", "C", "C", "C", "C", "C", "Zr", "Zr", "Zr", "Zr", "Zr", "Zr", "C", "C", "C", "C", "C", "Zr", "Zr", "Zr", "Zr", "Zr", "C", "C", "C", "C", "C"], "cartesian_positions_angstrom": [[-4.401, 3.997, -15.586], [-5.903, 6.853, -15.565], [-2.898, 1.141, -15.565], [-7.417, 2.579, -15.507], [-1.384, 5.415, -15.506], [-0.628, 0.439, -15.535], [-2.174, 3.282, -15.51], [-6.633, 4.715, -15.511], [-5.134, 1.864, -15.493], [-3.673, 6.133, -15.494], [-0.62, 0.435, -13.33], [-2.125, 3.272, -13.273], [-6.672, 4.722, -13.275], [-3.67, 6.132, -13.269], [-5.127, 1.864, -13.269], [-7.431, 2.565, -13.17], [-1.374, 5.43, -13.174], [-2.917, 1.128, -12.963], [-5.891, 6.868, -12.97], [-4.404, 3.999, -12.804], [-5.389, 6.947, -10.766], [-3.431, 1.047, -10.762], [-3.466, 4.546, -10.73], [-5.375, 3.465, -10.737], [-6.417, 0.768, -10.63], [-2.387, 0.125, -10.627], [-0.07, 3.55, -10.606], [-1.207, 4.457, -10.603], [-2.423, 3.66, -10.558], [-6.41, 4.356, -10.552], [-0.079, -0.005, -10.536], [-1.176, 0.904, -10.537], [-3.742, 5.361, -9.547], [-5.094, 6.189, -9.553], [-5.079, 2.646, -9.557], [-3.717, 1.822, -9.557], [-2.503, 6.272, -9.452], [-6.321, 1.736, -9.45], [-2.484, 2.732, -9.406], [-0.015, 2.653, -9.403], [-1.246, 5.361, -9.405], [-6.326, 5.282, -9.401], [-0.013, 6.218, -9.374], [-1.248, 1.795, -9.371], [-3.782, 0.901, -8.241], [-5.038, 7.102, -8.234], [-3.774, 4.458, -8.224], [-5.033, 3.544, -8.231], [-6.296, 0.875, -8.182], [-2.518, 0.016, -8.184], [-2.507, 3.575, -8.156], [-6.298, 4.437, -8.148], [-1.256, 4.462, -8.152], [0.002, 3.546, -8.149], [-1.258, 0.904, -8.132], [-0.003, 7.111, -8.138], [-3.782, 1.777, -6.942], [-5.026, 2.668, -6.948], [-3.779, 5.346, -6.942], [-5.036, 6.222, -6.937], [-6.279, 1.776, -6.924], [-2.519, 6.236, -6.925], [-2.524, 2.673, -6.912], [-6.298, 5.338, -6.902], [0.002, 2.661, -6.898], [-1.262, 1.781, -6.885], [-1.258, 5.342, -6.9], [-7.557, 6.233, -6.893], [-5.027, -0.002, -5.674], [-5.035, 3.551, -5.676], [-3.785, 4.447, -5.673], [-3.775, 0.892, -5.67], [-2.517, 0.002, -5.667], [-6.285, 0.89, -5.662], [-6.288, 4.447, -5.657], [-2.53, 3.553, -5.656], [-7.545, -0.003, -5.647], [-1.27, 4.448, -5.651], [-7.554, 3.561, -5.651], [-1.254, 0.888, -5.648], [-5.03, 6.226, -4.41], [-5.037, 2.669, -4.408], [-3.774, 5.338, -4.414], [-3.779, 1.783, -4.406], [-2.523, 6.234, -4.408], [-6.289, 5.336, -4.403], [-6.296, 1.78, -4.403], [-2.518, 2.667, -4.4], [-1.261, 5.345, -4.4], [0.007, 6.229, -4.4], [-7.556, 2.671, -4.4], [-1.258, 1.776, -4.401], [0.0, 0.0, -3.147], [-1.259, 4.451, -3.147], [0.0, 3.561, -3.147], [-1.259, 0.89, -3.147], [-5.036, 0.0, -3.147], [-6.294, 4.451, -3.147], [-5.036, 3.561, -3.147], [-6.294, 0.89, -3.147], [-2.518, 0.0, -3.147], [-3.777, 4.451, -3.147], [-2.518, 3.561, -3.147], [-3.777, 0.89, -3.147], [-6.294, 1.78, -1.888], [0.0, 6.231, -1.888], [-6.294, 5.341, -1.888], [0.0, 2.67, -1.888], [-3.777, 1.78, -1.888], [-5.036, 6.231, -1.888], [-3.777, 5.341, -1.888], [-5.036, 2.67, -1.888], [-1.259, 1.78, -1.888], [-2.518, 6.231, -1.888], [-1.259, 5.341, -1.888], [-2.518, 2.67, -1.888], [-5.036, 3.561, -0.629], [-6.294, 0.89, -0.629], [-5.036, 0.0, -0.629], [-6.294, 4.451, -0.629], [-2.518, 3.561, -0.629], [-3.777, 0.89, -0.629], [-2.518, 0.0, -0.629], [-3.777, 4.451, -0.629], [0.0, 3.561, -0.629], [-1.259, 0.89, -0.629], [0.0, 0.0, -0.629], [-1.259, 4.451, -0.629], [-3.777, 5.341, 0.629], [-5.036, 2.67, 0.629], [-3.777, 1.78, 0.629], [-5.036, 6.231, 0.629], [-1.259, 5.341, 0.629], [-2.518, 2.67, 0.629], [-1.259, 1.78, 0.629], [-2.518, 6.231, 0.629], [-6.294, 5.341, 0.629], [-7.553, 2.67, 0.629], [-6.294, 1.78, 0.629], [-7.553, 6.231, 0.629], [-2.518, 0.0, 1.888], [-3.777, 4.451, 1.888], [-2.518, 3.561, 1.888], [-3.777, 0.89, 1.888], [0.0, 0.0, 1.888], [-1.259, 4.451, 1.888], [0.0, 3.561, 1.888], [-1.259, 0.89, 1.888], [-5.036, 0.0, 1.888], [-6.294, 4.451, 1.888], [-5.036, 3.561, 1.888], [-6.294, 0.89, 1.888], [-1.259, 1.78, 3.147], [-2.518, 6.231, 3.147], [-1.259, 5.341, 3.147], [-2.518, 2.67, 3.147], [-6.294, 1.78, 3.147], [-7.553, 6.231, 3.147], [-6.294, 5.341, 3.147], [-7.553, 2.67, 3.147], [-3.777, 1.78, 3.147], [-5.036, 6.231, 3.147], [-3.777, 5.341, 3.147], [-5.036, 2.67, 3.147], [0.0, 3.561, 4.398], [-6.295, 4.451, 4.404], [-3.78, 0.888, 4.398], [-5.036, 3.561, 4.402], [-1.261, 4.446, 4.4], [-5.036, 0.004, 4.403], [-1.26, 0.885, 4.403], [-6.297, 0.882, 4.406], [-3.776, 4.449, 4.405], [-2.52, 3.556, 4.408], [-2.521, 7.127, 4.4], [-7.556, 7.123, 4.408], [-3.772, 1.776, 5.654], [-5.033, 2.672, 5.649], [-6.303, 5.339, 5.662], [-1.255, 5.336, 5.648], [-7.549, 2.657, 5.648], [-5.045, 6.238, 5.659], [-2.517, 6.233, 5.652], [-1.264, 1.77, 5.661], [-2.522, 2.668, 5.666], [-3.777, 5.35, 5.66], [-6.291, 1.777, 5.66], [-7.55, 6.235, 5.668], [-5.034, 3.582, 6.886], [-1.27, 4.438, 6.891], [-5.039, 0.028, 6.908], [-3.768, 0.914, 6.92], [-1.255, 0.866, 6.916], [-6.308, 4.475, 6.923], [-2.529, 7.104, 6.912], [-7.553, 3.538, 6.903], [-2.507, 3.553, 6.93], [-3.786, 4.458, 6.923], [-6.284, 0.9, 6.939], [-0.008, 7.121, 6.943], [-4.999, 2.745, 8.138], [-1.287, 5.275, 8.143], [-1.237, 1.727, 8.172], [-5.055, 6.296, 8.168], [-3.72, 1.836, 8.179], [-2.565, 6.186, 8.174], [-7.511, 2.627, 8.199], [-6.336, 5.399, 8.208], [-3.853, 5.358, 8.205], [-2.436, 2.665, 8.213], [-6.209, 1.814, 8.214], [-0.083, 6.213, 8.219], [-5.08, 3.674, 9.298], [-1.211, 4.349, 9.301], [-7.5, 3.573, 9.332], [-6.342, 4.449, 9.334], [-3.705, 0.914, 9.338], [-2.59, 7.109, 9.338], [-4.954, 0.144, 9.364], [-1.342, 0.759, 9.363], [-4.099, 4.628, 9.448], [-2.196, 3.4, 9.449], [-5.954, 1.088, 9.449], [-0.338, 6.938, 9.453], [-0.733, 6.813, 11.621], [-5.571, 1.214, 11.622], [-3.982, 5.335, 11.668], [-2.324, 2.693, 11.668], [-6.93, 4.013, 11.773], [-0.092, 1.868, 11.882], [-6.212, 6.153, 11.885], [-4.612, 3.304, 11.894], [-1.692, 4.718, 11.897], [-4.651, 3.283, 14.148], [-1.656, 4.737, 14.149], [-6.161, 6.163, 14.154], [-0.148, 1.858, 14.153], [-2.394, 2.563, 14.095], [-3.907, 5.452, 14.097], [-6.929, 4.008, 14.116], [-5.393, 1.155, 14.132], [-0.908, 6.862, 14.133], [-3.153, 0.449, 14.254], [-5.431, 1.164, 16.533], [-3.916, 5.423, 16.537], [-2.39, 2.594, 16.538], [-0.873, 6.853, 16.534], [-6.929, 4.009, 16.518], [-1.641, 4.716, 16.528], [-0.127, 1.87, 16.54], [-6.174, 6.143, 16.541], [-4.658, 3.297, 16.528], [-3.151, 0.446, 16.493], [-6.172, 6.146, 18.921], [-4.661, 3.299, 18.919], [-3.152, 0.446, 18.912], [-1.643, 4.715, 18.919], [-0.131, 1.868, 18.921], [-2.391, 2.578, 18.872], [-0.88, 6.854, 18.888], [-6.926, 4.005, 18.886], [-5.419, 1.157, 18.888], [-3.908, 5.432, 18.872]]}, "structure_relaxed_in_r2scan": {"lattice_angstrom": [[0.0, 7.121, 0.0], [-7.553, 0.0, 0.0], [1.253, -3.556, 36.848]], "species": ["C", "C", "C", "C", "C", "Zr", "Zr", "Zr", "Zr", "Zr", "C", "C", "C", "C", "C", "Zr", "Zr", "Zr", "Zr", "Zr", "N", "N", "N", "N", "N", "N", "N", "N", "N", "N", "N", "N", "C", "C", "C", "C", "C", "C", "C", "C", "C", "C", "C", "C", "C", "C", "C", "C", "C", "C", "C", "C", "C", "C", "C", "C", "C", "C", "C", "C", "C", "C", "C", "C", "C", "C", "C", "C", "C", "C", "C", "C", "C", "C", "C", "C", "C", "C", "C", "C", "C", "C", "C", "C", "C", "C", "C", "C", "C", "C", "C", "C", "C", "C", "C", "C", "C", "C", "C", "C", "C", "C", "C", "C", "C", "C", "C", "C", "C", "C", "C", "C", "C", "C", "C", "C", "C", "C", "C", "C", "C", "C", "C", "C", "C", "C", "C", "C", "C", "C", "C", "C", "C", "C", "C", "C", "C", "C", "C", "C", "C", "C", "C", "C", "C", "C", "C", "C", "C", "C", "C", "C", "C", "C", "C", "C", "C", "C", "C", "C", "C", "C", "C", "C", "C", "C", "C", "C", "C", "C", "C", "C", "C", "C", "C", "C", "C", "C", "C", "C", "C", "C", "C", "C", "C", "C", "C", "C", "C", "C", "C", "C", "C", "C", "C", "C", "C", "C", "C", "C", "C", "C", "C", "C", "C", "C", "C", "C", "C", "C", "C", "C", "N", "N", "N", "N", "N", "N", "N", "N", "N", "N", "N", "N", "Zr", "Zr", "Zr", "Zr", "Zr", "C", "C", "C", "C", "Zr", "Zr", "Zr", "Zr", "C", "C", "C", "C", "C", "Zr", "Zr", "Zr", "Zr", "Zr", "Zr", "C", "C", "C", "C", "C", "Zr", "Zr", "Zr", "Zr", "Zr", "C", "C", "C", "C", "C"], "cartesian_positions_angstrom": [[-4.402, 4.002, -15.604], [-5.899, 6.852, -15.575], [-2.904, 1.152, -15.575], [-7.416, 2.583, -15.532], [-1.388, 5.421, -15.531], [-0.625, 0.442, -15.52], [-2.157, 3.286, -15.499], [-6.647, 4.717, -15.499], [-5.136, 1.875, -15.495], [-3.668, 6.129, -15.496], [-0.625, 0.442, -13.319], [-2.12, 3.28, -13.272], [-6.684, 4.725, -13.272], [-3.664, 6.135, -13.288], [-5.14, 1.869, -13.288], [-7.415, 2.572, -13.123], [-1.388, 5.432, -13.126], [-2.907, 1.134, -13.013], [-5.898, 6.87, -13.016], [-4.402, 4.003, -12.826], [-5.398, 6.927, -10.781], [-3.412, 1.084, -10.779], [-3.42, 4.598, -10.772], [-5.392, 3.41, -10.773], [-6.417, 0.76, -10.628], [-2.392, 0.129, -10.63], [-0.054, 3.552, -10.604], [-1.204, 4.453, -10.605], [-2.41, 3.661, -10.574], [-6.403, 4.347, -10.57], [-0.08, -0.009, -10.54], [-1.176, 0.896, -10.549], [-3.732, 5.374, -9.568], [-5.094, 6.189, -9.56], [-5.08, 2.636, -9.567], [-3.718, 1.822, -9.558], [-2.501, 6.293, -9.449], [-6.311, 1.718, -9.447], [-2.49, 2.738, -9.417], [-0.012, 2.653, -9.402], [-1.25, 5.352, -9.404], [-6.32, 5.27, -9.412], [-0.014, 6.215, -9.38], [-1.246, 1.788, -9.386], [-3.775, 0.899, -8.244], [-5.038, 7.108, -8.245], [-3.778, 4.464, -8.235], [-5.032, 3.547, -8.237], [-6.303, 0.867, -8.18], [-2.507, 0.022, -8.181], [-2.516, 3.581, -8.164], [-6.294, 4.427, -8.16], [-1.262, 4.46, -8.147], [0.003, 3.551, -8.148], [-1.252, 0.906, -8.138], [-0.004, 7.102, -8.136], [-3.783, 1.784, -6.954], [-5.034, 2.669, -6.951], [-3.779, 5.342, -6.948], [-5.03, 6.228, -6.952], [-6.29, 1.774, -6.927], [-2.524, 6.24, -6.925], [-2.524, 2.678, -6.918], [-6.288, 5.333, -6.917], [-0.001, 2.662, -6.904], [-1.263, 1.785, -6.896], [-1.26, 5.348, -6.902], [-7.55, 6.225, -6.893], [-5.032, -0.004, -5.677], [-5.033, 3.557, -5.675], [-3.781, 4.45, -5.674], [-3.782, 0.891, -5.681], [-2.525, 0.001, -5.664], [-6.291, 0.883, -5.67], [-6.288, 4.448, -5.662], [-2.524, 3.56, -5.661], [-7.556, -0.001, -5.65], [-1.26, 4.447, -5.657], [-7.549, 3.557, -5.655], [-1.265, 0.892, -5.652], [-5.04, 6.227, -4.41], [-5.033, 2.667, -4.409], [-3.78, 5.344, -4.41], [-3.774, 1.782, -4.413], [-2.52, 6.231, -4.406], [-6.296, 5.336, -4.404], [-6.289, 1.774, -4.412], [-2.518, 2.673, -4.402], [-1.261, 5.339, -4.404], [-0.0, 6.23, -4.399], [-7.548, 2.667, -4.4], [-1.259, 1.781, -4.401], [0.0, 0.0, -3.147], [-1.259, 4.451, -3.147], [0.0, 3.561, -3.147], [-1.259, 0.89, -3.147], [-5.036, 0.0, -3.147], [-6.294, 4.451, -3.147], [-5.036, 3.561, -3.147], [-6.294, 0.89, -3.147], [-2.518, 0.0, -3.147], [-3.777, 4.451, -3.147], [-2.518, 3.561, -3.147], [-3.777, 0.89, -3.147], [-6.294, 1.78, -1.888], [0.0, 6.231, -1.888], [-6.294, 5.341, -1.888], [0.0, 2.67, -1.888], [-3.777, 1.78, -1.888], [-5.036, 6.231, -1.888], [-3.777, 5.341, -1.888], [-5.036, 2.67, -1.888], [-1.259, 1.78, -1.888], [-2.518, 6.231, -1.888], [-1.259, 5.341, -1.888], [-2.518, 2.67, -1.888], [-5.036, 3.561, -0.629], [-6.294, 0.89, -0.629], [-5.036, 0.0, -0.629], [-6.294, 4.451, -0.629], [-2.518, 3.561, -0.629], [-3.777, 0.89, -0.629], [-2.518, 0.0, -0.629], [-3.777, 4.451, -0.629], [0.0, 3.561, -0.629], [-1.259, 0.89, -0.629], [0.0, 0.0, -0.629], [-1.259, 4.451, -0.629], [-3.777, 5.341, 0.629], [-5.036, 2.67, 0.629], [-3.777, 1.78, 0.629], [-5.036, 6.231, 0.629], [-1.259, 5.341, 0.629], [-2.518, 2.67, 0.629], [-1.259, 1.78, 0.629], [-2.518, 6.231, 0.629], [-6.294, 5.341, 0.629], [-7.553, 2.67, 0.629], [-6.294, 1.78, 0.629], [-7.553, 6.231, 0.629], [-2.518, 0.0, 1.888], [-3.777, 4.451, 1.888], [-2.518, 3.561, 1.888], [-3.777, 0.89, 1.888], [0.0, 0.0, 1.888], [-1.259, 4.451, 1.888], [0.0, 3.561, 1.888], [-1.259, 0.89, 1.888], [-5.036, 0.0, 1.888], [-6.294, 4.451, 1.888], [-5.036, 3.561, 1.888], [-6.294, 0.89, 1.888], [-1.259, 1.78, 3.147], [-2.518, 6.231, 3.147], [-1.259, 5.341, 3.147], [-2.518, 2.67, 3.147], [-6.294, 1.78, 3.147], [-7.553, 6.231, 3.147], [-6.294, 5.341, 3.147], [-7.553, 2.67, 3.147], [-3.777, 1.78, 3.147], [-5.036, 6.231, 3.147], [-3.777, 5.341, 3.147], [-5.036, 2.67, 3.147], [-0.003, 3.56, 4.404], [-6.297, 4.452, 4.404], [-3.775, 0.891, 4.406], [-5.039, 3.56, 4.401], [-1.26, 4.453, 4.402], [-5.033, 0.002, 4.406], [-1.257, 0.889, 4.407], [-6.292, 0.891, 4.412], [-3.778, 4.448, 4.407], [-2.517, 3.56, 4.41], [-2.516, 7.121, 4.405], [-7.55, 7.123, 4.41], [-3.773, 1.785, 5.66], [-5.034, 2.678, 5.656], [-6.298, 5.348, 5.661], [-1.262, 5.335, 5.659], [-7.546, 2.667, 5.663], [-5.036, 6.241, 5.668], [-2.524, 6.228, 5.661], [-1.254, 1.774, 5.668], [-2.517, 2.665, 5.671], [-3.777, 5.344, 5.669], [-6.294, 1.783, 5.674], [-7.553, 6.228, 5.67], [-5.025, 3.585, 6.899], [-1.271, 4.428, 6.901], [-5.051, 0.029, 6.925], [-3.771, 0.909, 6.92], [-1.248, 0.859, 6.92], [-6.303, 4.473, 6.916], [-2.528, 7.099, 6.925], [-7.548, 3.54, 6.92], [-2.507, 3.548, 6.94], [-3.784, 4.458, 6.936], [-6.292, 0.902, 6.954], [-0.009, 7.106, 6.951], [-4.999, 2.754, 8.156], [-1.291, 5.256, 8.159], [-1.227, 1.706, 8.182], [-5.069, 6.299, 8.185], [-3.725, 1.822, 8.191], [-2.571, 6.18, 8.191], [-7.504, 2.621, 8.2], [-6.345, 5.384, 8.202], [-3.866, 5.358, 8.224], [-2.43, 2.645, 8.225], [-6.199, 1.807, 8.236], [-0.092, 6.204, 8.235], [-5.095, 3.677, 9.322], [-1.2, 4.325, 9.318], [-7.499, 3.565, 9.331], [-6.345, 4.442, 9.333], [-3.697, 0.91, 9.356], [-2.594, 7.096, 9.353], [-4.96, 0.137, 9.39], [-1.332, 0.75, 9.391], [-4.116, 4.648, 9.479], [-2.182, 3.356, 9.479], [-5.943, 1.105, 9.48], [-0.349, 6.903, 9.48], [-0.732, 6.818, 11.658], [-5.565, 1.195, 11.659], [-3.981, 5.34, 11.691], [-2.317, 2.672, 11.692], [-6.926, 4.006, 11.881], [-0.07, 1.87, 11.939], [-6.227, 6.142, 11.939], [-4.638, 3.326, 11.931], [-1.661, 4.686, 11.931], [-4.642, 3.272, 14.19], [-1.656, 4.741, 14.189], [-6.152, 6.153, 14.189], [-0.147, 1.859, 14.189], [-2.396, 2.556, 14.138], [-3.902, 5.456, 14.138], [-6.926, 4.006, 14.183], [-5.386, 1.156, 14.182], [-0.912, 6.857, 14.182], [-3.149, 0.446, 14.289], [-5.428, 1.16, 16.575], [-3.91, 5.42, 16.586], [-2.388, 2.593, 16.586], [-0.87, 6.853, 16.575], [-6.926, 4.006, 16.554], [-1.642, 4.71, 16.546], [-0.121, 1.869, 16.566], [-6.177, 6.144, 16.566], [-4.656, 3.303, 16.546], [-3.149, 0.446, 16.506], [-6.171, 6.144, 18.965], [-4.664, 3.296, 18.968], [-3.149, 0.446, 18.97], [-1.635, 4.717, 18.968], [-0.127, 1.869, 18.965], [-2.389, 2.577, 18.894], [-0.884, 6.851, 18.913], [-6.926, 4.006, 18.922], [-5.414, 1.162, 18.913], [-3.909, 5.436, 18.893]]}}, {"contact_face": "(110)", "contact_strains_percent": [6.9, 6.9], "area_angstrom2": 35.9, "formula": "C126N16Zr16", "electron_barrier_eV": 1.91, "hole_barrier_eV": 3.39, "interface_energy_J_per_m2": 6.06, "rough_electron_barriers_at_the_semiconductors_upper_and_lower_faces_from_the_field_in_its_middle_eV": [1.8, 2.03], "k_mesh": [6, 6, 1], "largest_force_eV_per_angstrom": 0.24, "relaxation_settled": true, "thickest_mixed_layer_angstrom": 0.0, "contact_atoms": 30, "contact_atoms_over_3.6_angstrom_from_the_semiconductors": 26, "structure_from_the_learned_potential": {"lattice_angstrom": [[5.035, 3.561, 0.0], [-5.035, 3.561, 0.0], [-3.861, -0.371, 34.121]], "species": ["Zr", "Zr", "C", "C", "Zr", "Zr", "C", "C", "C", "Zr", "Zr", "N", "N", "N", "N", "N", "N", "N", "N", "C", "C", "C", "C", "C", "C", "C", "C", "C", "C", "C", "C", "C", "C", "C", "C", "C", "C", "C", "C", "C", "C", "C", "C", "C", "C", "C", "C", "C", "C", "C", "C", "C", "C", "C", "C", "C", "C", "C", "C", "C", "C", "C", "C", "C", "C", "C", "C", "C", "C", "C", "C", "C", "C", "C", "C", "C", "C", "C", "C", "C", "C", "C", "C", "C", "C", "C", "C", "C", "C", "C", "C", "C", "C", "C", "C", "C", "C", "C", "C", "C", "C", "C", "C", "C", "C", "C", "C", "C", "C", "C", "C", "C", "C", "C", "C", "C", "C", "C", "C", "C", "C", "C", "C", "C", "C", "C", "C", "C", "C", "C", "C", "N", "N", "N", "N", "N", "N", "N", "N", "Zr", "Zr", "C", "C", "C", "Zr", "Zr", "C", "C", "Zr", "Zr", "Zr", "C", "Zr", "C", "Zr", "C", "Zr", "C"], "cartesian_positions_angstrom": [[-2.356, 1.741, -13.378], [-2.518, 5.296, -13.363], [0.081, 5.295, -13.419], [0.078, 1.736, -13.321], [0.029, 6.963, -11.886], [0.113, 3.613, -11.879], [-2.422, 3.53, -11.556], [2.605, 3.488, -11.534], [0.09, 5.302, -10.468], [2.192, 5.332, -10.084], [-2.027, 5.172, -10.064], [-2.866, 3.431, -8.265], [-0.254, 3.496, -8.157], [1.141, 0.817, -8.162], [1.534, 4.473, -8.139], [-0.986, 4.528, -8.126], [4.952, 3.581, -8.088], [2.609, 3.57, -8.1], [-1.231, 0.879, -8.08], [1.231, 1.774, -6.965], [-2.563, 2.692, -6.957], [-0.035, 2.689, -6.938], [2.536, 2.632, -6.939], [-1.279, 1.794, -6.916], [1.308, 5.309, -6.924], [-1.212, 5.33, -6.908], [0.011, 6.24, -6.907], [-2.524, 3.577, -5.693], [1.254, 0.906, -5.668], [1.263, 4.431, -5.672], [-0.004, 3.554, -5.664], [-1.254, 4.453, -5.661], [2.523, 3.534, -5.66], [3.765, 4.458, -5.652], [0.008, 0.002, -5.654], [1.258, 5.333, -4.411], [-2.526, 2.675, -4.414], [2.52, 2.668, -4.398], [0.001, 2.667, -4.404], [1.261, 1.783, -4.403], [-1.257, 5.34, -4.403], [-1.265, 1.785, -4.4], [0.002, 6.232, -4.401], [-2.518, 3.561, -3.147], [1.259, 4.451, -3.147], [0.0, 0.0, -3.147], [-1.259, 4.451, -3.147], [0.0, 3.561, -3.147], [-1.259, 0.89, -3.147], [2.518, 3.561, -3.147], [1.259, 0.89, -3.147], [-1.259, 5.341, -1.888], [-2.518, 2.67, -1.888], [1.259, 1.78, -1.888], [0.0, 6.231, -1.888], [1.259, 5.341, -1.888], [0.0, 2.67, -1.888], [-1.259, 1.78, -1.888], [2.518, 2.67, -1.888], [0.0, 0.0, -0.629], [-1.259, 4.451, -0.629], [2.518, 3.561, -0.629], [1.259, 0.89, -0.629], [-2.518, 3.561, -0.629], [1.259, 4.451, -0.629], [0.0, 3.561, -0.629], [-1.259, 0.89, -0.629], [1.259, 1.78, 0.629], [0.0, 6.231, 0.629], [-1.259, 1.78, 0.629], [2.518, 2.67, 0.629], [-1.259, 5.341, 0.629], [-2.518, 2.67, 0.629], [1.259, 5.341, 0.629], [0.0, 2.67, 0.629], [2.518, 3.561, 1.888], [1.259, 0.89, 1.888], [0.0, 3.561, 1.888], [-1.259, 0.89, 1.888], [0.0, 0.0, 1.888], [-1.259, 4.451, 1.888], [-2.518, 3.561, 1.888], [1.259, 4.451, 1.888], [-1.259, 1.78, 3.147], [2.518, 2.67, 3.147], [1.259, 5.341, 3.147], [0.0, 2.67, 3.147], [1.259, 1.78, 3.147], [0.0, 6.231, 3.147], [-1.259, 5.341, 3.147], [-2.518, 2.67, 3.147], [0.0, -0.002, 4.403], [-1.258, 4.452, 4.4], [-0.001, 3.557, 4.404], [2.515, 3.561, 4.401], [-2.517, 3.56, 4.401], [3.776, 4.45, 4.402], [-3.777, 4.447, 4.404], [1.256, 4.448, 4.404], [-1.26, 5.34, 5.653], [2.514, 2.671, 5.656], [0.001, 6.232, 5.659], [1.263, 1.779, 5.665], [0.0, 2.666, 5.661], [1.253, 5.34, 5.664], [-2.52, 2.667, 5.656], [-1.26, 1.777, 5.658], [-1.261, 4.459, 6.902], [0.007, 0.005, 6.915], [3.774, 4.442, 6.91], [2.505, 3.566, 6.913], [-0.004, 3.557, 6.915], [-2.517, 3.558, 6.911], [1.259, 0.887, 6.929], [1.253, 4.449, 6.928], [-1.258, 5.396, 8.129], [-1.263, 1.748, 8.166], [0.019, 6.252, 8.174], [2.499, 2.69, 8.171], [-0.018, 2.647, 8.183], [-2.508, 2.649, 8.179], [1.262, 1.772, 8.208], [1.251, 5.33, 8.21], [-1.258, 4.54, 9.316], [-2.432, 3.575, 9.389], [-0.085, 3.576, 9.39], [3.776, 4.433, 9.436], [2.494, 3.546, 9.472], [-5.012, 3.547, 9.474], [1.198, 4.419, 9.518], [-3.718, 4.421, 9.517], [-1.262, 5.359, 10.571], [-1.258, 1.694, 10.626], [2.58, 2.587, 10.645], [-0.067, 6.148, 10.645], [-0.494, 2.909, 10.643], [-2.02, 2.91, 10.644], [1.01, 5.21, 10.765], [1.5, 1.652, 10.765], [0.839, 3.106, 12.527], [-3.36, 3.103, 12.524], [-1.262, 3.153, 13.033], [1.239, 1.358, 14.048], [1.279, 4.92, 14.045], [-1.262, 1.472, 14.388], [-1.262, 4.814, 14.389], [3.776, 3.146, 15.828], [-1.26, 3.15, 15.938], [-3.863, 3.154, 15.864], [1.341, 3.148, 15.865], [-1.272, 1.399, 17.553], [1.257, 1.366, 17.45], [-1.248, 4.897, 17.549], [1.258, 4.926, 17.464], [-3.789, 3.174, 19.073], [-1.26, 3.149, 19.176], [1.27, 3.118, 19.072], [3.774, 3.144, 19.165]]}, "structure_relaxed_in_r2scan": {"lattice_angstrom": [[5.035, 3.561, 0.0], [-5.035, 3.561, 0.0], [-3.846, -0.388, 34.157]], "species": ["Zr", "Zr", "C", "C", "Zr", "Zr", "C", "C", "C", "Zr", "Zr", "N", "N", "N", "N", "N", "N", "N", "N", "C", "C", "C", "C", "C", "C", "C", "C", "C", "C", "C", "C", "C", "C", "C", "C", "C", "C", "C", "C", "C", "C", "C", "C", "C", "C", "C", "C", "C", "C", "C", "C", "C", "C", "C", "C", "C", "C", "C", "C", "C", "C", "C", "C", "C", "C", "C", "C", "C", "C", "C", "C", "C", "C", "C", "C", "C", "C", "C", "C", "C", "C", "C", "C", "C", "C", "C", "C", "C", "C", "C", "C", "C", "C", "C", "C", "C", "C", "C", "C", "C", "C", "C", "C", "C", "C", "C", "C", "C", "C", "C", "C", "C", "C", "C", "C", "C", "C", "C", "C", "C", "C", "C", "C", "C", "C", "C", "C", "C", "C", "C", "C", "N", "N", "N", "N", "N", "N", "N", "N", "Zr", "Zr", "C", "C", "C", "Zr", "Zr", "C", "C", "Zr", "Zr", "Zr", "C", "Zr", "C", "Zr", "C", "Zr", "C"], "cartesian_positions_angstrom": [[-2.365, 1.806, -13.403], [-2.533, 5.379, -13.39], [0.069, 5.369, -13.415], [0.067, 1.812, -13.337], [0.04, 7.032, -11.926], [0.091, 3.701, -11.924], [-2.446, 3.614, -11.563], [2.588, 3.558, -11.543], [0.076, 5.38, -10.506], [2.172, 5.409, -10.128], [-2.035, 5.277, -10.117], [-2.859, 3.423, -8.261], [-0.232, 3.535, -8.178], [1.166, 0.83, -8.172], [1.54, 4.468, -8.158], [-0.982, 4.551, -8.14], [4.971, 3.596, -8.079], [2.609, 3.566, -8.105], [-1.209, 0.882, -8.099], [1.244, 1.784, -6.975], [-2.569, 2.697, -6.961], [-0.037, 2.7, -6.952], [2.546, 2.648, -6.941], [-1.276, 1.795, -6.929], [1.311, 5.306, -6.932], [-1.201, 5.337, -6.912], [0.014, 6.249, -6.907], [-2.52, 3.585, -5.689], [1.257, 0.914, -5.675], [1.259, 4.432, -5.671], [-0.003, 3.554, -5.669], [-1.25, 4.456, -5.662], [2.521, 3.543, -5.66], [3.773, 4.46, -5.66], [0.015, 0.005, -5.652], [1.261, 5.338, -4.41], [-2.521, 2.676, -4.418], [2.522, 2.667, -4.402], [-0.0, 2.671, -4.408], [1.26, 1.784, -4.406], [-1.252, 5.342, -4.4], [-1.263, 1.784, -4.404], [0.005, 6.236, -4.4], [-2.518, 3.561, -3.147], [1.259, 4.451, -3.147], [0.0, 0.0, -3.147], [-1.259, 4.451, -3.147], [0.0, 3.561, -3.147], [-1.259, 0.89, -3.147], [2.518, 3.561, -3.147], [1.259, 0.89, -3.147], [-1.259, 5.341, -1.888], [-2.518, 2.67, -1.888], [1.259, 1.78, -1.888], [0.0, 6.231, -1.888], [1.259, 5.341, -1.888], [0.0, 2.67, -1.888], [-1.259, 1.78, -1.888], [2.518, 2.67, -1.888], [0.0, 0.0, -0.629], [-1.259, 4.451, -0.629], [2.518, 3.561, -0.629], [1.259, 0.89, -0.629], [-2.518, 3.561, -0.629], [1.259, 4.451, -0.629], [0.0, 3.561, -0.629], [-1.259, 0.89, -0.629], [1.259, 1.78, 0.629], [0.0, 6.231, 0.629], [-1.259, 1.78, 0.629], [2.518, 2.67, 0.629], [-1.259, 5.341, 0.629], [-2.518, 2.67, 0.629], [1.259, 5.341, 0.629], [0.0, 2.67, 0.629], [2.518, 3.561, 1.888], [1.259, 0.89, 1.888], [0.0, 3.561, 1.888], [-1.259, 0.89, 1.888], [0.0, 0.0, 1.888], [-1.259, 4.451, 1.888], [-2.518, 3.561, 1.888], [1.259, 4.451, 1.888], [-1.259, 1.78, 3.147], [2.518, 2.67, 3.147], [1.259, 5.341, 3.147], [0.0, 2.67, 3.147], [1.259, 1.78, 3.147], [0.0, 6.231, 3.147], [-1.259, 5.341, 3.147], [-2.518, 2.67, 3.147], [0.002, 0.002, 4.405], [-1.258, 4.45, 4.399], [-0.0, 3.557, 4.406], [2.514, 3.561, 4.405], [-2.517, 3.56, 4.404], [3.775, 4.45, 4.406], [-3.775, 4.451, 4.408], [1.256, 4.449, 4.406], [-1.259, 5.342, 5.65], [2.514, 2.672, 5.662], [0.003, 6.233, 5.663], [1.26, 1.782, 5.668], [-0.001, 2.67, 5.667], [1.257, 5.343, 5.666], [-2.52, 2.673, 5.665], [-1.261, 1.78, 5.665], [-1.258, 4.461, 6.902], [0.01, 0.009, 6.919], [3.776, 4.446, 6.922], [2.507, 3.568, 6.919], [-0.002, 3.558, 6.924], [-2.517, 3.56, 6.923], [1.262, 0.895, 6.935], [1.253, 4.454, 6.932], [-1.258, 5.394, 8.124], [-1.26, 1.753, 8.176], [0.018, 6.256, 8.178], [2.501, 2.694, 8.178], [-0.015, 2.65, 8.188], [-2.504, 2.651, 8.187], [1.263, 1.774, 8.216], [1.254, 5.334, 8.212], [-1.26, 4.543, 9.32], [-2.437, 3.575, 9.397], [-0.08, 3.577, 9.397], [3.776, 4.429, 9.45], [2.489, 3.537, 9.486], [-5.006, 3.538, 9.486], [1.201, 4.427, 9.529], [-3.716, 4.427, 9.532], [-1.258, 5.363, 10.567], [-1.256, 1.699, 10.643], [2.574, 2.586, 10.66], [-0.056, 6.149, 10.66], [-0.5, 2.923, 10.67], [-2.015, 2.921, 10.67], [1.031, 5.209, 10.761], [1.485, 1.649, 10.763], [0.841, 3.18, 12.634], [-3.358, 3.178, 12.633], [-1.259, 3.212, 13.091], [1.248, 1.414, 14.08], [1.267, 4.973, 14.062], [-1.265, 1.537, 14.468], [-1.249, 4.866, 14.468], [3.777, 3.204, 15.874], [-1.257, 3.201, 15.964], [-3.863, 3.222, 15.929], [1.347, 3.188, 15.929], [-1.279, 1.448, 17.584], [1.258, 1.419, 17.472], [-1.238, 4.957, 17.583], [1.26, 4.98, 17.498], [-3.796, 3.219, 19.11], [-1.262, 3.203, 19.216], [1.278, 3.18, 19.11], [3.777, 3.194, 19.196]]}}], "run_times": ["structure search with the learned potential PET-MAD, 3 runs (158 to 263 atoms): 1,115 to 1,508 s each on 16 vCPUs (AMD EPYC).", "r²SCAN relaxation in our DFT code, 2 runs (158 to 263 atoms): 301 to 648 s each on 16 vCPUs (AMD EPYC).", "r²SCAN single point in our DFT code, 2 runs (158 to 263 atoms): 368 to 657 s each on 16 vCPUs (AMD EPYC)."]}